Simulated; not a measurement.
{"formula": "Pd2InGa", "space_group": "P6_3/mmc", "property": "plasma frequency and Fermi velocity", "method": {"name": "r²SCAN", "program": "The DFT code and BoltzTraP2 26.3.1", "known_error": "In our tests on 28 metals, its plasma frequencies missed the measured ones by 13% in the median and were mostly too high, most of all in the magnets Fe and FeSn, at 1.7 and 2.6 times the measured."}, "notes": ["BoltzTraP2 interpolated the bands from 312 irreducible k-points. The sums over the Fermi surface are at 300 K, without spin–orbit coupling. The plasma frequency is Drude's, unscreened. All electrons are taken to have one mean free path λ, which isn't calculated. Correlations that make electrons heavier are left out."], "structure": {"cell": {"a": 4.174, "c": 9.096}, "sites": [["Pd", "4f", "1/3", "2/3", 0.5914], ["In", "2c", "1/3", "2/3", 0.25], ["Ga", "2a", 0, 0, 0]], "relaxed_in": "r²SCAN", "starting_structure": "a calculated one from the Alexandria database"}, "values": {"plasma_frequency_eV": 6.02, "rms_fermi_velocity_1e5_m_per_s": 9.62, "resistivity_times_mean_free_path_1e-16_ohm_m2": 13.4, "lowest_plasma_frequency_eV": 4.24, "highest_plasma_frequency_eV": 6.73, "resistivity_times_mean_free_path_along_best_axis_1e-16_ohm_m2": 10.8, "resistivity_times_mean_free_path_along_worst_axis_1e-16_ohm_m2": 25.6}, "ground_state": {"method": "r²SCAN", "program": "dft", "energy_above_hull_meV_per_atom": 10, "magnetic_order": "none"}, "notes_on_the_results": {"notes": ["The plasma frequency is 6.73 eV in the ab plane and 4.24 along c, with a root mean square of 6.02. On their own k-mesh, these sums have 0.26 states per eV and atom at the Fermi level.", "The resistivity times λ is 10.8 × 10⁻¹⁶ Ω m² in the ab plane and 25.6 along c, with a harmonic mean of 13.4."]}, "run_times": {"this_property": ["r²SCAN single point with band energies, 2 runs (8 atoms, 500 k-points): 18 s (bands at 48 k-points) and 27 s (bands at 150 k-points) on 4 vCPUs (AMD EPYC).", "r²SCAN single point with band energies, 3 runs (8 atoms, 500 k-points): from 10 s (bands at 312 k-points) to 17 s (bands at 320 k-points) on 16 vCPUs (AMD EPYC), summing to 41 s.", "BoltzTraP2, band interpolation and Boltzmann transport, 3 runs (8 atoms, 5 bands): from 10 s (150 irreducible k-points) to 16 s (48 irreducible k-points) on 4 vCPUs (AMD EPYC), summing to 38 s.", "Together these used 16 vCPU-minutes."]}}